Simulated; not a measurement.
{"title": "Co-reactant's ligand exchange, on amorphous SiO₂ with 4.1 OH per nm²: first SiHCl₃ binds at O–H and loses Cl as HCl; and in this step H₂O replaces the grafted group's Cl with OH, releasing HCl", "sort": "co-reactant's ligand exchange", "process": "Steps of this sort occur in a co-reactant's half-cycle of atomic layer deposition. These molecules and this surface are one of many combinations that were calculated for comparison, and need not be a working process.", "equation": "O–SiHCl₂* + H₂O → O–SiHCl(OH)* + HCl", "notation": "A star marks what is bound to the surface. The atoms before a grafted atom count the surface's hydrogens that its ligands have taken, and it may be bonded to more.", "surface": "amorphous SiO₂ with 4.1 OH per nm², carrying the product of O–H* + SiHCl₃ → O–SiHCl₂* + HCl. Its Si atom is bonded to one O of the face's own", "molecules": ["SiHCl₃, trichlorosilane (TCS)", "H₂O, water", "HCl, hydrogen chloride"], "series": [{"series": "on several surfaces: first SiHCl₃ binds at X–H and loses Cl as HCl; and in this step H₂O replaces the grafted group's Cl with OH, releasing HCl", "what_changes": "the surface", "here": "amorphous SiO₂ with 4.1 OH per nm²"}, {"series": "on amorphous SiO₂ with 4.1 OH per nm²: first SiHL₃ binds at O–H and loses L as HL; and in this step H₂O replaces the grafted group's L with OH, releasing HL", "what_changes": "the ligand L", "here": "Cl"}, {"series": "on amorphous SiO₂ with 4.1 OH per nm²: first a precursor of Si binds at O–H and loses Cl as HCl; and in this step H₂O replaces the grafted group's Cl with OH, releasing HCl", "what_changes": "the rest of the precursor", "here": "SiHCl₃"}, {"series": "on amorphous SiO₂ with 4.1 OH per nm²: H₂O replaces one Cl of grafted SiHCl₃", "what_changes": "the number of ligands lost to the surface before", "here": 1}], "method": {"slab": "The slab was cut from a glass that the learned potential PET-MAD-S 1.6 quenched from the melt, and that r²SCAN+rVV10 relaxed to zero stress. Its lower part is held, and the cut bonds there are capped with H or OH. That potential chose which silanols to condense, and annealed the top, and r²SCAN+rVV10 then chose among several forms. This is one patch of 1.5 nm² of one glass, whose sites differ from each other and from other patches'. It has strained small rings, and hollows about 5 Å deep. For this record DFT relaxed all but the 34 held atoms of the slab's 104 (Si₃₀H₁₂O₆₀Cl₂), in a periodic cell of 12.05 by 12.04 Å at 91° (1.45 nm²) that is 25 Å high.", "dft": "Plane-wave PAW DFT in our DFT code, with a cutoff of 540 eV (around which the plane waves fade out), the Γ point alone, Gaussian smearing of 0.01 eV and a dipole correction. Each gas is one molecule in a box, at the same cutoff. Structures were converged on r²SCAN+rVV10's own forces, to 0.03 eV/Å unless a doubt says otherwise, by our optimiser, in which a learned potential only chooses the next point. Each energy is then a single point with a search for lower electronic states, magnetic ones included. The values in HSE06-D3(BJ), rev-vdW-DF2, RPBE and ωB97M-V are such single points on r²SCAN+rVV10's structures, and not those methods' own minima or saddles. RPBE has no dispersion term, so can put a state that dispersion binds, as it does a large adsorbed molecule, far too high.", "search": "Paths were searched with the potential PET-MAD (PET-MAD-S 1.6, learned from r²SCAN without spin), with D3(BJ) added. From 5 choices of reacting atoms it relaxed 216 poses with the bonds half made, tried to climb from 32 of them to saddles, and drove the bonds from 20 other starts, and found 45 paths, repeats included. The choices were of these sorts: at the grafted Si, with the molecule's hydrogen going straight to the Cl; at the grafted Si, with the molecule's proton passed on by an OH bonded to one Si. A second learned potential made 190 further searches for saddles and relaxed 200 poses of the adsorbed gas. The path that is given began as the second potential's proposal. 10 of the lowest paths were then tried in DFT. Each saddle has a negative curvature in DFT, and was followed down on both sides. A lower path, or another reaction altogether, may exist. Any barrier between the gas and the path's start wasn't searched for in DFT.", "clusters": "A value “on a cluster” is the slab's in ωB97M-V, plus the named method's less ωB97M-V's on H8Cl2O3Si2, which is cut from each structure around the reacting atoms, with H on its 4 cut bonds. A gas is its own cluster. Those runs are our DFT code's, all-electron and scalar-relativistic, with the functionals in x2c-TZVPPall with added diffuse functions, and with no counterpoise correction. CCSD(T) is on restricted Hartree–Fock orbitals, with a frozen core and frozen natural orbitals, in x2c-TZVPPall, and MP2 adds the step to x2c-QZVPPall with diffuse functions, without extrapolating. Whatever the cluster leaves out, such as most of a molecule's binding by dispersion, stays the hybrid's. As a test of the cut, the change from r²SCAN+rVV10 to ωB97M-V in the barrier differs by 0.04 eV between cluster and slab, or 7% of that value.", "zero_point_terms": "They are harmonic, from the vibrations of 11 atoms at and around the reacting bonds, with all the others held. Each is for r²SCAN+rVV10's own states, and needn't suit a method whose value is between others.", "warnings": "The optimiser's points go through the program's interface for dynamics, which can warn of a trajectory's energy whenever the search jumps to an unrelated structure. A real change of electronic state at a given structure shows against its single point, and is then listed as a doubt."}, "known_errors": ["This sort of step missed our check against measurements. Against 4 measured apparent activation energies, of silanes with silica's OH and of water with Al–CH₃, with zero-point terms added, r²SCAN+rVV10 was off by 0.27 eV on average (31% of their mean size), and too low in 2. On the same structures the error was 0.26 eV (30%) in HSE06-D3(BJ), 0.28 eV (33%) in rev-vdW-DF2, 0.48 eV (56%) in RPBE. Of 5 differences over 0.3 eV between those cases, r²SCAN+rVV10 had the right sign in 3, and was off by 0.45 eV (55%) on average. One reference was measured in supercritical CO₂, and one is our slope through two measured rates. No barrier of a metal precursor, or on a nitride, was checked. As a rough test of energies, one molecule's ligand exchanges in r²SCAN+rVV10 released this share of a whole cycle's measured heat, which includes the film's condensation: 72% for Al₂O₃.", "In 97 random steps of this kind, searched with one potential, a second search with twice the tries found a path more than 0.1 eV lower, or one with no barrier, in 16, where barriers averaged 0.9 eV. Three slower ones hadn't ended, and neither search can find a mechanism that wasn't among its routes.", "On our structures, mostly of non-metals, VASP's single points repeated 133 of r²SCAN+rVV10's barriers to 0.008 eV on average (1% of their mean size), and 159 reaction energies to 0.012 eV (1%). A finer k-mesh moved such values by under 0.01 eV on average (under 1%), and by 0.17 eV at most.", "Energies are electronic ones, extrapolated to no smearing, with no zero-point, thermal or entropy terms and no spin–orbit coupling. They hold for this slab and coverage, and the slab's size wasn't varied for this case."], "reacting_bonds": {"site_and_mechanism": "at the grafted Si, with the molecule's proton passed on by an OH bonded to one Si", "bonds_to_form": ["Si101–O105", "H106–O99", "H100–Cl103"], "bonds_to_break": ["O105–H106", "O99–H100", "Si101–Cl103"]}, "outcome": "Two saddles were found on the path.", "values": [{"quantity": "barrier", "definition": "The energy of saddle 1 less that of the adsorbed complex. It's the path's largest rise from a minimum to a later saddle. The path itself starts 0.37 eV above the latter, and no barrier between those two was calculated. In CCSD(T) on a cluster, RPBE and ωB97M-V, another of the path's saddles or minima gives a larger value, which is the one given.", "eV": {"r²SCAN+rVV10": 0.54, "CCSD(T) on a cluster": 0.76, "HSE06-D3(BJ)": 0.6, "rev-vdW-DF2": 0.59, "RPBE": 0.79, "ωB97M-V": 0.68}, "agreement": "The slab's 4 methods with dispersion span 0.14 eV, or 26% of r²SCAN+rVV10's value.", "zero_point_term_to_add_eV": {"r²SCAN+rVV10": 0.03}}, {"quantity": "saddle's energy from the gas", "definition": "The energy of saddle 1 less that of the reactants apart. It's negative where the saddle lies below the gas's level. In CCSD(T) on a cluster, RPBE and ωB97M-V, another of the path's saddles or minima gives a larger value, which is the one given.", "eV": {"r²SCAN+rVV10": -0.02, "CCSD(T) on a cluster": 0.24, "HSE06-D3(BJ)": 0.06, "rev-vdW-DF2": 0.07, "RPBE": 0.64, "ωB97M-V": 0.16}, "agreement": "The slab's 4 methods with dispersion lie on both sides of zero, and span 0.18 eV.", "zero_point_term_to_add_eV": {"r²SCAN+rVV10": 0.12}}, {"quantity": "reverse barrier", "definition": "The energy of saddle 1 less that of the path's end. It's the largest such rise on the way back from the path's end. In CCSD(T) on a cluster, RPBE and ωB97M-V, another of the path's saddles or minima gives a larger value, which is the one given.", "eV": {"r²SCAN+rVV10": 0.61, "CCSD(T) on a cluster": 0.83, "HSE06-D3(BJ)": 0.64, "rev-vdW-DF2": 0.67, "RPBE": 0.92, "ωB97M-V": 0.72}, "agreement": "The slab's 4 methods with dispersion span 0.11 eV, or 18% of r²SCAN+rVV10's value.", "zero_point_term_to_add_eV": {"r²SCAN+rVV10": 0.09}}, {"quantity": "adsorption energy", "definition": "The energy of the adsorbed complex less that of the reactants apart. It's negative where the gas binds, before it reacts. Only places near the reacting sites were searched.", "eV": {"r²SCAN+rVV10": -0.57, "CCSD(T) on a cluster": -0.52, "HSE06-D3(BJ)": -0.54, "rev-vdW-DF2": -0.52, "RPBE": -0.16, "ωB97M-V": -0.52}, "agreement": "The slab's 4 methods with dispersion agree on the sign, and span 0.05 eV, or 9% of r²SCAN+rVV10's value. RPBE, without dispersion, has the same sign as r²SCAN+rVV10.", "zero_point_term_to_add_eV": {"r²SCAN+rVV10": 0.1}}, {"quantity": "reaction energy", "definition": "The energy of the products apart less that of the reactants apart. It's negative where the step releases energy. The surface after was relaxed from this path's end, and may not be in its lowest form.", "eV": {"r²SCAN+rVV10": -0.26, "CCSD(T) on a cluster": -0.26, "HSE06-D3(BJ)": -0.18, "rev-vdW-DF2": -0.25, "RPBE": -0.28, "ωB97M-V": -0.22}, "agreement": "The slab's 4 methods with dispersion agree on the sign, and span 0.08 eV, or 31% of r²SCAN+rVV10's value. RPBE, without dispersion, has the same sign as r²SCAN+rVV10.", "zero_point_term_to_add_eV": {"r²SCAN+rVV10": -0.02}}, {"quantity": "reaction energy to the lowest product found", "definition": "The same equation's energy, to the lowest product of a separate search over sites and conformers, which a learned potential proposed and DFT relaxed. No path to that product was calculated. This case's series take this value. Its route or site, before it relaxed: at the grafted Si, with the molecule's proton passed on by an OH bonded to one Si. In it O97 is bonded to H106 and Si74; Si101 is bonded to H102, O105, O92 and Cl103; O105 is bonded to H107 and Si101; H106 is bonded to O97. It's the lower of the two in r²SCAN+rVV10, but in RPBE the product of the plain reaction energy lies lower.", "eV": {"r²SCAN+rVV10": -0.31, "HSE06-D3(BJ)": -0.2, "rev-vdW-DF2": -0.26, "RPBE": -0.13, "ωB97M-V": -0.27}, "agreement": "The slab's 4 methods with dispersion agree on the sign, and span 0.11 eV, or 35% of r²SCAN+rVV10's value. RPBE, without dispersion, has the same sign as r²SCAN+rVV10."}, {"quantity": "reaction energy before anything leaves", "definition": "The energy of the path's end less that of the reactants apart.", "eV": {"r²SCAN+rVV10": -0.63, "CCSD(T) on a cluster": -0.59, "HSE06-D3(BJ)": -0.58, "rev-vdW-DF2": -0.6, "RPBE": -0.28, "ωB97M-V": -0.56}, "agreement": "The slab's 4 methods with dispersion agree on the sign, and span 0.07 eV, or 11% of r²SCAN+rVV10's value. RPBE, without dispersion, has the same sign as r²SCAN+rVV10.", "zero_point_term_to_add_eV": {"r²SCAN+rVV10": 0.03}}, {"quantity": "desorption energy of what leaves", "definition": "The energy of the products apart less that of the path's end. It includes the surface's relaxation afterwards, and no barrier to it was searched for.", "eV": {"r²SCAN+rVV10": 0.37, "CCSD(T) on a cluster": 0.33, "HSE06-D3(BJ)": 0.4, "rev-vdW-DF2": 0.35, "RPBE": 0.0, "ωB97M-V": 0.35}, "agreement": "The slab's 4 methods with dispersion agree on the sign, and span 0.05 eV, or 14% of r²SCAN+rVV10's value.", "zero_point_term_to_add_eV": {"r²SCAN+rVV10": -0.06}}], "rate_constants": {"about": "log₁₀ of rates in s⁻¹ over one saddle at one site, by harmonic transition-state theory. Each takes its method's energies, and r²SCAN+rVV10's quantum vibrations of the atoms that the zero-point terms cover, with those under 50 cm⁻¹ raised to that. The spread is that of the methods with dispersion. It isn't the whole error, since tunnelling, other paths, anharmonic motion and the other atoms' entropy are left out. None is given where a barrier is too low for the theory, or from a molecule that the method binds by under 3kT. They haven't been checked against measurements, and aren't rates of growth or etching.", "tables": [{"of": "From the gas over saddle 1. It's for a free site and an ideal gas at 1 Torr, and holds while adsorbed molecules mostly desorb again. None is given where they would mostly fill the site. In CCSD(T) on a cluster, RPBE and ωB97M-V another saddle or minimum gives a larger rise, so there the step is probably slower.", "rates": [{"celsius": 100, "log10_per_second": {"r²SCAN+rVV10": 0.4, "CCSD(T) on a cluster": -1.9, "HSE06-D3(BJ)": -0.7, "rev-vdW-DF2": -0.8, "RPBE": -5.6, "ωB97M-V": -1.0}, "spread_in_decades": 2.3}, {"celsius": 200, "log10_per_second": {"r²SCAN+rVV10": 0.6, "CCSD(T) on a cluster": -1.3, "HSE06-D3(BJ)": -0.4, "rev-vdW-DF2": -0.4, "RPBE": -4.2, "ωB97M-V": -0.5}, "spread_in_decades": 1.9}, {"celsius": 300, "log10_per_second": {"r²SCAN+rVV10": 0.7, "CCSD(T) on a cluster": -0.9, "HSE06-D3(BJ)": -0.1, "rev-vdW-DF2": -0.1, "RPBE": -3.3, "ωB97M-V": -0.2}, "spread_in_decades": 1.6}, {"celsius": 400, "log10_per_second": {"r²SCAN+rVV10": 0.7, "CCSD(T) on a cluster": -0.6, "HSE06-D3(BJ)": 0.1, "rev-vdW-DF2": 0.1, "RPBE": -2.6, "ωB97M-V": 0.0}, "spread_in_decades": 1.3}]}, {"of": "From the adsorbed complex over saddle 1. The molecule can desorb instead, so this doesn't rank gases by how readily they react. In CCSD(T) on a cluster, RPBE and ωB97M-V another saddle or minimum gives a larger rise, so there the step is probably slower.", "rates": [{"celsius": 100, "log10_per_second": {"r²SCAN+rVV10": 3.9, "CCSD(T) on a cluster": 2.2, "HSE06-D3(BJ)": 3.1, "rev-vdW-DF2": 3.2, "RPBE": null, "ωB97M-V": 3.1}, "spread_in_decades": 1.7}, {"celsius": 200, "log10_per_second": {"r²SCAN+rVV10": 5.4, "CCSD(T) on a cluster": 4.1, "HSE06-D3(BJ)": 4.8, "rev-vdW-DF2": 4.9, "RPBE": null, "ωB97M-V": 4.8}, "spread_in_decades": 1.3}, {"celsius": 300, "log10_per_second": {"r²SCAN+rVV10": 6.4, "CCSD(T) on a cluster": 5.3, "HSE06-D3(BJ)": 5.9, "rev-vdW-DF2": 6.0, "RPBE": null, "ωB97M-V": 5.9}, "spread_in_decades": 1.1}, {"celsius": 400, "log10_per_second": {"r²SCAN+rVV10": 7.1, "CCSD(T) on a cluster": 6.2, "HSE06-D3(BJ)": 6.7, "rev-vdW-DF2": 6.7, "RPBE": null, "ωB97M-V": 6.7}, "spread_in_decades": 0.9}]}, {"of": "Backwards from the path's end over saddle 1. The molecule can desorb instead, so this doesn't rank gases by how readily they react. In CCSD(T) on a cluster, RPBE and ωB97M-V another saddle or minimum gives a larger rise, so there the step is probably slower.", "rates": [{"celsius": 100, "log10_per_second": {"r²SCAN+rVV10": 2.4, "CCSD(T) on a cluster": 0.5, "HSE06-D3(BJ)": 1.9, "rev-vdW-DF2": 1.6, "RPBE": null, "ωB97M-V": 1.9}, "spread_in_decades": 1.9}, {"celsius": 200, "log10_per_second": {"r²SCAN+rVV10": 4.3, "CCSD(T) on a cluster": 2.9, "HSE06-D3(BJ)": 4.0, "rev-vdW-DF2": 3.7, "RPBE": null, "ωB97M-V": 3.9}, "spread_in_decades": 1.4}, {"celsius": 300, "log10_per_second": {"r²SCAN+rVV10": 5.6, "CCSD(T) on a cluster": 4.4, "HSE06-D3(BJ)": 5.3, "rev-vdW-DF2": 5.1, "RPBE": null, "ωB97M-V": 5.3}, "spread_in_decades": 1.2}, {"celsius": 400, "log10_per_second": {"r²SCAN+rVV10": 6.5, "CCSD(T) on a cluster": 5.5, "HSE06-D3(BJ)": 6.2, "rev-vdW-DF2": 6.1, "RPBE": null, "ωB97M-V": 6.2}, "spread_in_decades": 1.0}]}]}, "states": {"about": "All of these are r²SCAN+rVV10's, unless a key names another method. An atom's number is its place in the cell, and a bonded neighbour is any atom within about 1.3 times the sum of the covalent radii, which at a saddle can be a mere contact. Energies count from the surface before the step, with any arriving gas far away. An imaginary wavenumber is from DFT's curvature along a direction that the optimiser's model gave, so its size is a lower limit. Stiff vibrations are the harmonic ones above 1300 cm⁻¹, of the atoms around the reacting bonds alone. A slab's gap and edges are those of the whole thin slab at its k-points, surface states and underside included, so they aren't the material's own. Where a molecule has no bound empty level, its LUMO is a state of its box. The dipole is the whole cell's, and is positive where its positive end is on top.", "in_order": [{"state": "the surface before the step", "is": "a minimum", "lengths_Å": {"H100–Cl103": 2.35, "O99–H100": 0.96, "Si101–Cl103": 2.06}, "stiff_vibrations_per_cm": [2326, 3733], "bonded_neighbours_Å": {"O99": "H100 0.96, Si79 1.63", "H100": "O99 0.96", "Si101": "H102 1.46, O92 1.60, Cl104 2.03, Cl103 2.06", "Cl103": "Si101 2.06"}, "bader_charges_e": {"O99": -1.46, "H100": 0.62, "Si101": 3.07, "Cl103": -0.77}, "gap_eV": {"r²SCAN+rVV10": 6.27, "HSE06-D3(BJ)": 7.42}, "band_edges_from_the_vacuum_eV": {"r²SCAN+rVV10": {"highest_filled": -8.27, "lowest_empty": -2.0}, "HSE06-D3(BJ)": {"highest_filled": -9.21, "lowest_empty": -1.78}}, "dipole_e_Å": -0.58}, {"state": "the arriving gas", "is": "a molecule of H₂O", "lengths_Å": {"O105–H106": 0.96}, "stiff_vibrations_per_cm": [1642, 3811, 3913], "bonded_neighbours_Å": {"O105": "H106 0.96, H107 0.96", "H106": "O105 0.96"}, "bader_charges_e": {"O105": -1.13, "H106": 0.57}, "homo_lumo_gap_eV": {"r²SCAN+rVV10": 7.22, "HSE06-D3(BJ)": 7.97}}, {"state": "the adsorbed complex", "is": "a minimum off the path, the lowest that was found with the gas whole, which may lie at another site", "energy_eV": -0.57, "lengths_Å": {"O105–H106": 0.97, "O105–H100": 1.65, "H106–O92": 2.09}, "stiff_vibrations_per_cm": [1634, 2318, 3193, 3727, 3825], "bonded_neighbours_Å": {"O92": "Si101 1.63, Si71 1.63", "H100": "O99 0.99", "O105": "H107 0.96, H106 0.97", "H106": "O105 0.97"}, "bader_charges_e": {"O92": -1.68, "H100": 0.67, "O105": -1.19, "H106": 0.61, "sum over the atoms from the gas": 0.02}, "gap_eV": {"r²SCAN+rVV10": 6.16, "HSE06-D3(BJ)": 7.34}, "dipole_e_Å": -0.76}, {"state": "the path's start", "is": "a minimum", "energy_eV": -0.2, "lengths_Å": {"Si101–O105": 3.2, "H106–O99": 1.94, "H100–Cl103": 2.31, "O105–H106": 0.96, "O99–H100": 0.97, "Si101–Cl103": 2.06}}, {"state": "saddle 1", "is": "a saddle", "energy_eV": -0.02, "lengths_Å": {"Si101–O105": 1.96, "H106–O99": 1.71, "H100–Cl103": 2.28, "O105–H106": 0.98, "O99–H100": 0.97, "Si101–Cl103": 2.15}, "angles_deg": {"H106–O105–Si101": 126, "Cl103–Si101–O105": 83, "O105–H106–O99": 169, "H100–O99–H106": 90, "O99–H100–Cl103": 138, "Si101–Cl103–H100": 111}, "imaginary_wavenumber_per_cm": 41, "stiff_vibrations_per_cm": [1670, 2221, 3330, 3379, 3628], "bonded_neighbours_Å": {"O99": "H100 0.97, Si79 1.63", "H100": "O99 0.97", "Si101": "H102 1.48, O92 1.65, O105 1.96, Cl104 2.09, Cl103 2.15", "Cl103": "Si101 2.15", "O105": "H106 0.98, H107 0.99, Si101 1.96", "H106": "O105 0.98"}, "bader_charges_e": {"O99": -1.47, "H100": 0.63, "Si101": 3.1, "Cl103": -0.78, "O105": -1.36, "H106": 0.66}, "gap_eV": {"r²SCAN+rVV10": 5.0, "HSE06-D3(BJ)": 5.84}, "dipole_e_Å": -0.88}, {"state": "intermediate 1", "is": "a minimum", "energy_eV": -0.15, "lengths_Å": {"Si101–O105": 1.77, "H106–O99": 1.66, "H100–Cl103": 2.03, "O105–H106": 1.0, "O99–H100": 0.99, "Si101–Cl103": 2.31}}, {"state": "saddle 2", "is": "a saddle", "energy_eV": -0.07, "lengths_Å": {"Si101–O105": 1.71, "H106–O99": 1.35, "H100–Cl103": 1.74, "O105–H106": 1.09, "O99–H100": 1.06, "Si101–Cl103": 2.85}, "angles_deg": {"H106–O105–Si101": 126, "Cl103–Si101–O105": 83, "O105–H106–O99": 170, "H100–O99–H106": 90, "O99–H100–Cl103": 160, "Si101–Cl103–H100": 88}, "imaginary_wavenumber_per_cm": 90, "stiff_vibrations_per_cm": [1321, 1593, 1707, 2223, 2391, 2827], "bonded_neighbours_Å": {"O99": "H100 1.06, Si79 1.63", "H100": "O99 1.06", "Si101": "H102 1.45, O92 1.62, O105 1.71, Cl104 2.07", "Cl103": "none", "O105": "H107 1.01, H106 1.09, Si101 1.71", "H106": "O105 1.09"}, "bader_charges_e": {"O99": -1.48, "H100": 0.6, "Si101": 3.11, "Cl103": -0.72, "O105": -1.45, "H106": 0.68}, "gap_eV": {"r²SCAN+rVV10": 4.69, "HSE06-D3(BJ)": 5.53}, "dipole_e_Å": -0.56}, {"state": "the path's end", "is": "a minimum", "energy_eV": -0.63, "lengths_Å": {"Si101–O105": 1.64, "H106–O99": 0.98, "H100–Cl103": 1.31, "O105–H106": 1.77, "O99–H100": 1.8, "Si101–Cl103": 3.82}, "stiff_vibrations_per_cm": [2353, 2567, 3362, 3432], "bonded_neighbours_Å": {"O99": "H106 0.98, Si79 1.62", "H100": "Cl103 1.31", "Si101": "H102 1.46, O92 1.63, O105 1.64, Cl104 2.05", "Cl103": "H100 1.31", "O105": "H107 0.98, Si101 1.64", "H106": "O99 0.98"}, "bader_charges_e": {"O99": -1.48, "H100": 0.38, "Si101": 3.14, "Cl103": -0.4, "O105": -1.48, "H106": 0.66}, "gap_eV": {"r²SCAN+rVV10": 5.9, "HSE06-D3(BJ)": 6.82}, "dipole_e_Å": -0.6}, {"state": "the surface after the step", "is": "a minimum", "lengths_Å": {"Si101–O105": 1.63, "H106–O99": 0.97, "O105–H106": 1.8}, "stiff_vibrations_per_cm": [2332, 3382, 3550], "bonded_neighbours_Å": {"O99": "H106 0.97, Si79 1.60", "Si101": "H102 1.46, O105 1.63, O92 1.63, Cl104 2.04", "O105": "H107 0.98, Si101 1.63", "H106": "O99 0.97"}, "bader_charges_e": {"O99": -1.5, "Si101": 3.15, "O105": -1.49, "H106": 0.66}, "gap_eV": {"r²SCAN+rVV10": 6.28, "HSE06-D3(BJ)": 7.34}, "band_edges_from_the_vacuum_eV": {"r²SCAN+rVV10": {"highest_filled": -8.29, "lowest_empty": -2.02}, "HSE06-D3(BJ)": {"highest_filled": -9.14, "lowest_empty": -1.8}}, "dipole_e_Å": -0.59}, {"state": "the leaving gas", "is": "a molecule of HCl", "lengths_Å": {"H100–Cl103": 1.28}, "stiff_vibrations_per_cm": [2972], "bonded_neighbours_Å": {"H100": "Cl103 1.28", "Cl103": "H100 1.28"}, "bader_charges_e": {"H100": 0.29, "Cl103": -0.29}, "homo_lumo_gap_eV": {"r²SCAN+rVV10": 7.77, "HSE06-D3(BJ)": 8.29}}]}, "structures": {"about": "Positions in Å of the reacting groups and the atoms that hold them, with the vacuum along +z. The slab is periodic in its plane, so two bonded atoms may be printed a cell apart. The minima and saddles are r²SCAN+rVV10's.", "the path's start": "Si79 11.21 6.59 14.87; O92 11.29 0.70 15.74; O99 11.23 5.33 15.87; H100 11.94 4.68 15.85; Si101 12.66 1.13 16.45; H102 13.69 0.12 16.17; Cl103 13.38 2.88 15.64; Cl104 12.46 1.28 18.45; O105 10.16 3.06 16.99; H106 10.12 3.98 16.70; H107 9.24 2.76 17.02", "saddle 1": "Si79 11.23 6.54 14.88; O92 11.27 0.77 15.76; O99 11.32 5.26 15.88; H100 12.16 4.94 16.24; Si101 11.47 1.48 17.23; H102 12.44 0.54 17.81; Cl103 12.93 3.06 17.29; Cl104 9.94 1.04 18.60; O105 10.27 2.92 16.67; H106 10.55 3.80 16.34; H107 9.29 2.82 16.67", "saddle 2": "Si79 11.25 6.46 14.89; O92 11.19 0.78 15.79; O99 11.45 5.17 15.86; H100 12.27 4.52 15.70; Si101 11.16 1.76 17.07; H102 12.33 1.92 17.92; Cl103 13.21 3.05 15.57; Cl104 9.74 0.88 18.29; O105 10.30 3.20 16.73; H106 10.72 4.12 16.32; H107 9.31 3.07 16.55", "the path's end": "Si79 11.32 6.36 14.92; O92 11.19 0.82 15.80; O99 11.83 5.13 15.84; H100 13.27 4.04 15.69; Si101 10.99 1.65 17.19; H102 12.28 1.85 17.85; Cl103 14.16 3.09 15.63; Cl104 9.73 0.56 18.37; O105 10.30 3.10 16.88; H106 11.19 4.48 16.22; H107 9.34 3.07 16.70"}, "run_times": ["search for the lowest product with the learned potential PET-MAD and D3(BJ), 2 runs (106 to 107 atoms): 590 to 717 s each on 16 vCPUs (AMD EPYC).", "first guesses at the step's saddles with the learned potential PET-MAD and D3(BJ), 2 runs (106 to 107 atoms): 483 to 553 s each on 16 vCPUs (AMD EPYC).", "relaxations with a learned potential, and not DFT, 3 runs (104 to 107 atoms): 23 to 70 s each on one shared H100.", "checks of the proposed structures with the learned potential PET-MAD and D3(BJ), 3 runs (106 to 107 atoms): 44 to 1,813 s each on 8 vCPUs (Intel Xeon).", "r²SCAN+rVV10 relaxation in our DFT code, with the learned potential PET-MAD choosing the steps, 16 runs (101 to 107 atoms): 28 to 102 s each on 16 vCPUs (AMD EPYC).", "r²SCAN+rVV10 single point in our DFT code, with a search for lower electronic states, 21 runs (101 to 107 atoms): 40 to 80 s each on 16 vCPUs (AMD EPYC, Intel Xeon).", "r²SCAN+rVV10 relaxation of a molecule in our DFT code, with the learned potential PET-MAD choosing the steps, 3 runs (2 to 5 atoms): 12 to 22 s each on 8 vCPUs (AMD EPYC).", "r²SCAN+rVV10 single point of a molecule in our DFT code, with a search for lower electronic states, 3 runs (2 to 5 atoms): 15 to 26 s each on 8 vCPUs (AMD EPYC).", "search for the step's paths with the learned potential PET-MAD and D3(BJ) (107 atoms): 8,117 s on 16 vCPUs (AMD EPYC).", "searches for saddles and their ends with a learned potential, and not DFT, 3 runs (107 atoms): 36 to 278 s each on one shared H100.", "turning groups about their bonds, with no energies: 2 s on 4 vCPUs (AMD EPYC).", "r²SCAN+rVV10 search for saddles and their ends in our DFT code, with the learned potential PET-MAD choosing the steps, 2 runs (107 atoms): 444 to 1,114 s each on 16 vCPUs (AMD EPYC).", "rev-vdW-DF2 single point in our DFT code, with a search for lower electronic states, 2 runs (104 to 105 atoms): 45 to 48 s each on 16 vCPUs (AMD EPYC).", "RPBE single point in our DFT code, with a search for lower electronic states, 2 runs (104 to 105 atoms): 29 to 32 s each on 16 vCPUs (AMD EPYC).", "HSE06-D3(BJ) single point in our DFT code, with a search for lower electronic states, 2 runs (104 to 105 atoms): 12 to 15 s each on one H200.", "ωB97M-V single point in our DFT code, with a search for lower electronic states, 2 runs (104 to 105 atoms): 24 to 26 s each on one H200.", "rev-vdW-DF2 single point of a molecule in our DFT code, with a search for lower electronic states, 2 runs (2 to 3 atoms): 11 to 21 s each on 8 vCPUs (AMD EPYC).", "RPBE single point of a molecule in our DFT code, with a search for lower electronic states, 2 runs (2 to 3 atoms): 6 to 10 s each on 8 vCPUs (AMD EPYC).", "HSE06-D3(BJ) single point of a molecule in our DFT code, with a search for lower electronic states, 2 runs (2 to 3 atoms): 12 to 17 s each on 8 vCPUs (AMD EPYC).", "ωB97M-V single point of a molecule in our DFT code, with a search for lower electronic states, 2 runs (2 to 3 atoms): 34 to 49 s each on 8 vCPUs (AMD EPYC).", "rev-vdW-DF2 single points on 5 structures in our DFT code, with a search for lower electronic states (107 atoms): 143 s on 16 vCPUs (AMD EPYC).", "RPBE single points on 5 structures in our DFT code, with a search for lower electronic states (107 atoms): 109 s on 16 vCPUs (AMD EPYC).", "HSE06-D3(BJ) single points on 5 structures in our DFT code, with a search for lower electronic states (107 atoms): 1,076 s on 16 vCPUs (Intel Xeon).", "ωB97M-V single points on 5 structures in our DFT code, with a search for lower electronic states (107 atoms): 1,816 s on 16 vCPUs (AMD EPYC).", "r²SCAN+rVV10 force constants by finite differences in our DFT code, 6 runs (104 to 107 atoms): 374 to 578 s each on 16 vCPUs (AMD EPYC).", "r²SCAN+rVV10 force constants by finite differences in our DFT code, 2 runs (2 to 3 atoms): 33 to 35 s each on 8 vCPUs (AMD EPYC).", "single points of a molecule or a capped cluster in HSE06-D3(BJ), ωB97M-V, r²SCAN+rVV10, in a triple-zeta basis, in our DFT code, 8 runs (2 to 15 atoms): 4 to 16 s each on 8 vCPUs (AMD EPYC).", "CCSD(T) of a molecule or a capped cluster in a triple-zeta basis, with MP2 in a quadruple-zeta one, in our DFT code, 6 runs (12 to 15 atoms): 30 to 46 s each on 16 vCPUs (AMD EPYC).", "CCSD(T) of a molecule or a capped cluster in a triple-zeta basis, with MP2 in a quadruple-zeta one, in our DFT code, 2 runs (2 to 3 atoms): 4 to 5 s each on 8 vCPUs (AMD EPYC)."]}